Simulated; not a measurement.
{"formula": "Ag3Zn2Al", "space_group": "Cmmm", "property": "Bader charges", "method": {"name": "r²SCAN, with Bader's analysis of the density", "program": "our DFT code", "known_error": "In our tests on over 100 crystals, our DFT code's and VASP's mean charges of an element differed by 0.01 e in the median, and by about 0.3 e at most, in perchlorates, where our DFT code's match a calculation with all the electrons."}, "notes": ["Sites are numbered by element in the order of the structure's list, and are given only where an element's atoms differ by 0.05 e or more.", "A Bader charge is not an oxidation state: in a salt it's usually smaller, and in an alloy it also counts how the atoms share the space.", "Our own script averages the atoms' charges, and gives any maximum of the density on a bond between two like atoms of a non-metal or metalloid to those atoms.", "Electrons between the atoms, as in an electride, count as an atom's unless the density has a maximum there."], "values": {"mean_charges_e": {"Ag": -0.6, "Zn": 0.3, "Al": 1.18}, "charges_of_unlike_sites_e": {"Ag1": -0.52, "Ag2": -0.63}, "mean_basin_volumes_Å3": {"Ag": 19.1, "Zn": 13.1, "Al": 10.5}}, "structure": {"cell": {"a": 4.407, "b": 13.229, "c": 6.448}, "sites": [["Ag", "4k", 0, 0, 0.2505], ["Ag", "8n", 0, 0.3334, 0.2466], ["Zn", "2b", 0.5, 0, 0], ["Zn", "2c", 0.5, 0, 0.5], ["Zn", "4i", 0, 0.1654, 0], ["Al", "4j", 0, 0.1674, 0.5]], "relaxed_in": "r²SCAN", "starting_structure": "a calculated one from the Alexandria database"}, "ground_state": {"method": "r²SCAN", "program": "our DFT code", "energy_above_hull_meV_per_atom": 23, "magnetic_order": "none"}, "run_times": {"this_property": ["Our DFT code, r²SCAN single point with Bader charges (12 atoms, 480 k-points): 15 s on 16 vCPUs (Intel Xeon)."]}}